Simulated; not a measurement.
{"formula": "LaNi2B2", "space_group": "C2/c", "property": "optical response and colour of a metal", "method": {"name": "r²SCAN", "program": "dft", "known_error": "In our tests on 21 metals, its reflectance near 633 nm missed the measured one by 4 percentage points in the median, but by 19 to 28 in copper, TiN and AuAl₂, and in an earlier test by 38 in VN."}, "notes": ["The spectrum is that of independent particles, without local fields or spin–orbit coupling. The free electrons' damping isn't calculated, but taken as 0.1 eV. The transitions between bands are smeared by 0.1 eV, and their lifetimes, which would smooth peaks and dips, are left out.", "A reflectance is a flat surface's at normal incidence, and the colour is that of its mirror reflection in daylight. They and ε are means over polarisations. The film is free-standing and has that mean ε, and the sunlight is AM1.5G. The sphere is far smaller than the wavelength, and a value for a range is a mean over photon energy.", "r²SCAN misplaces the f levels of La, so the transitions from or to them are unreliable.", "The lowest plasmon is taken as the first energy at which ε₁ rises through zero with an ε₂ under 2, or under 5 if that zero is sharp. The strongest peak of energy loss can lie far higher. Over 8 eV ε₁ often grazes zero, so the plasmon can be many eV wide, and another zero could have counted. Its energy hasn't been tested against measurement."], "structure": {"cell": {"a": 8.64, "b": 5.637, "c": 6.748, "beta": 127.02}, "sites": [["La", "4e", 0, 0.1261, 0.25], ["Ni", "8f", 0.1195, 0.405, 0.6968], ["B", "8f", 0.1759, 0.3258, 0.0294]], "relaxed_in": "r²SCAN", "starting_structure": "a calculated one, made by putting other elements into a structure from the Materials Project or the Crystallography Open Database and relaxing it with the learned potential PET-OMat"}, "values": {"unscreened_plasma_energy_of_free_electrons_eV": 3.05, "least_unscreened_plasma_energy_over_polarisations_eV": 2.77, "polarisation_of_plasmon_and_onset": "in the direction in which the crystal conducts best", "lowest_plasmon_eV": 14.86, "interband_onset_eV": null, "reflectance_percent": {"450 nm": 48, "550 nm": 51, "633 nm": 49, "650 nm": 49}, "permittivity_at_633_nm": {"ε1": 3.2, "ε2": 18}, "interband_ε2": {"0.5 eV": 49, "0.75 eV": 36, "1 eV": 30, "1.25 eV": 24, "1.5 eV": 20, "2 eV": 18, "3 eV": 11, "5 eV": 8.1}, "colour_CIELAB": {"L*": 76, "a*": -1, "b*": 2, "C*": 3}, "sunlight_absorbed_by_an_opaque_piece_percent": 46, "daylight_through_a_10_nm_film_percent": 26, "width_of_hyperbolic_range_eV": 0.0, "absorption_of_a_small_sphere_in_water_um2_per_um3": {"400 to 700 nm": 17, "700 to 1350 nm": 6.1}, "mean_interband_ε2_from_800_to_2500_nm": 30}, "ground_state": {"method": "r²SCAN", "program": "dft", "energy_above_hull_meV_per_atom": 21, "magnetic_order": "none"}, "notes_on_the_results": {"notes": ["The free electrons' plasma energy is 3.05 eV (3.4 at 24° from c, 2.9 along b and 2.8 at 61° from a). The plasmon is given for light polarised in the direction in which the crystal conducts best. That polarisation's ε₁ first rises through zero at 1.85 eV, but with an ε₂ of 16 that is too damped to count as a plasmon. The lowest zero that is sharp, or has little loss, is the plasmon at 14.86 eV.", "For light polarised in the direction in which the crystal conducts best, the ε₂ of the transitions between bands is already over 1 at 0.3 eV, the lowest energy that is looked at, so no onset is given. A clear window, in which it stays under 1 just above the plasmon, is looked for only where the plasmon lies under 5 eV.", "At 633 nm, depending on the polarisation, the reflectance runs from 46 to 52%, a contrast of 6 points.", "The absorption of a small sphere of it in water has no strong, clear peak between 0.5 and 5 eV, but rises to 51 μm² per μm³ by 5 eV. The sphere's plasmon needs ε₁ near −3.5 and a small ε₂.", "From 3.81 eV to 6.89 eV, ε₁ is negative for one polarisation and positive for another, and that is the widest of several such stretches. But to count as hyperbolic it has to be larger in size than ε₂ in both, and no such range is 0.05 eV wide. Within that stretch it comes nearest at 5.65 eV, where ε is −1.5 + 5.9i at 4° from a and 1.7 + 6.8i along b."]}, "run_times": {"this_property": ["r²SCAN single point with independent-particle optics (10 atoms, 486 k-points, 141 bands, k·p interpolation between the k-points): 32 s on 16 vCPUs (AMD EPYC)."]}}